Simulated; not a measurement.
{"formula": "CaIrZn2", "space_group": "Cmcm", "property": "relaxed structure and formation energy", "method": {"name": "r²SCAN", "program": "our DFT code", "known_error": "On alloys and other crystals with few anions or none in our tests, it missed measured formation enthalpies by 0.05 eV per atom and volumes by 1.5% on average. Its competing phases and elements may have used one too. Put on one zero, their energies agreed within 0.13 meV per atom in nine of ten, but about one magnetic run in fifty ended in another state."}, "notes": ["A learned potential took the relaxation's first steps, and DFT finished it. No distortion of lower symmetry was looked for, except any that an order of spins or orbitals brings, so the crystal may be unstable against one.", "The values with spin–orbit coupling rest on a further run, with no atom moved. All the others leave it out. In our tests on six compounds, our DFT code and VASP differed by 0.01 eV per atom on average in the coupling's effect on the formation energy.", "The hull is built from a list of measured and predicted phases of these elements, in the same method. Most of those were relaxed by a learned potential and then loosely by DFT, which in a few left the potential's cell as it was.", "In our tests the cohesive energies of 22 transition metals missed by 0.4 eV per atom on average, and a compound carries its elements' errors in proportion.", "The states at the Fermi level are averaged over about 0.1 eV.", "The formation energy is relative to fcc Ca, fcc Ir and hcp Zn."], "values": {"formation_energy_eV_per_atom": -0.391, "energy_above_hull_meV_per_atom": 66, "cohesive_energy_eV_per_atom": 3.43, "band_gap_eV": 0.0, "states_at_fermi_level_per_eV_per_atom": 0.45, "unenhanced_sommerfeld_coefficient_mJ_per_K2_per_mol_of_atoms": 1.05, "density_g_per_cm3": 7.98, "volume_Å3_per_atom": 18.89, "magnetic_order": "none", "formation_energy_with_spin_orbit_eV_per_atom": -0.375, "band_gap_with_spin_orbit_eV": 0.0, "states_at_fermi_level_with_spin_orbit_per_eV_per_atom": 0.47, "dimensions_of_bonding": 3, "is_polar": false, "nearest_neighbours_Å": {"Ir–Zn": 2.55, "Ca–Ir": 2.91}, "neighbours": {"Ca": "3 Ir (1 at 2.91 and 2 at 3.05 Å) and 10 Zn (6 at 3.16 and 4 at 3.36 Å)", "Ir": "6 Zn (2 at 2.55 and 4 at 2.56 Å) and 3 Ca (1 at 2.91 and 2 at 3.05 Å)", "Zn": "3 Ir (1 at 2.55 and 2 at 2.56 Å), 4 Zn (1 at 2.68, 2 at 2.98 and 1 at 3.29 Å) and 5 Ca (3 at 3.16 and 2 at 3.36 Å)"}, "shortest_distances_of_other_pairs_Å": {"Ca–Ca": 3.78}, "lowest_mixture_of_other_formulas": [{"formula": "Ca2IrZn3", "space_group": "P6_3/mmc", "share_of_atoms": 0.375, "formation_energy_eV_per_atom": -0.436, "structure_is_from": "Alexandria"}, {"formula": "Ca2Ir3Zn14", "space_group": "R-3m", "share_of_atoms": 0.365, "formation_energy_eV_per_atom": -0.333, "structure_is_from": "our own calculations"}, {"formula": "Ca2Ir3Zn", "space_group": "Pmna", "share_of_atoms": 0.26, "formation_energy_eV_per_atom": -0.571, "structure_is_from": "our own calculations"}], "energy_above_that_mixture_meV_per_atom": 42}, "structure": {"cell": {"a": 4.176, "b": 10.26, "c": 7.055}, "sites": [["Ca", "4c", 0, 0.066, 0.25], ["Ir", "4c", 0, 0.7827, 0.25], ["Zn", "8f", 0, 0.345, 0.0602]], "relaxed_in": "r²SCAN", "before_relaxation": {"source": "a calculated one from the Open Quantum Materials Database", "space_group": "Cmcm", "cell": {"a": 4.22, "b": 10.231, "c": 7.097}, "sites": [["Ca", "4c", 0, 0.0681, 0.25], ["Ir", "4c", 0, 0.783, 0.25], ["Zn", "8f", 0, 0.3496, 0.0591]]}}, "notes_on_the_results": {"notes": ["The crystal lies 66 meV per atom above another structure of this formula, one built by analogy with a form of CaIrGa₂, in space group Pnma. That structure has a formation energy of −0.457 eV per atom and 18.6 Å³ per atom, and is listed with 16 atoms in its primitive cell. On its own mesh of k-points, that structure's gap is zero in r²SCAN.", "No lower state came from starting with parallel or opposed spins."]}, "run_times": {"relaxation_and_ground_state": ["The learned potential PET-MAD, first guess at the structure, which DFT may not use (8 atoms): 15 s on 4 vCPUs (Intel Xeon).", "Our DFT code, r²SCAN single point, 8 runs (8 atoms): from 8 s (300 k-points, light settings) to 30 s (240 k-points, spin-polarised, light settings) on 4 vCPUs (AMD EPYC), summing to 2.5 min.", "Our DFT code, r²SCAN single point, 4 runs (16 atoms, spin-polarised, light settings): from 10 s (120 k-points) to 12 s (150 k-points) on 16 vCPUs (AMD EPYC), summing to 44 s.", "Our DFT code, r²SCAN relaxation (8 atoms, 240 k-points, 7 steps): 15 s on 16 vCPUs (AMD EPYC).", "Our DFT code, r²SCAN single point with band energies (8 atoms, 288 k-points, bands at 244 k-points): 18 s on 16 vCPUs (AMD EPYC).", "Our DFT code, r²SCAN single point with density of states (8 atoms, 108 k-points, 864-point k-mesh for the density of states): 17 s on 4 vCPUs (AMD EPYC).", "Our DFT code, r²SCAN+SOC single point with density of states (8 atoms, 108 k-points, 864-point k-mesh for the density of states): 27 s on 16 vCPUs (AMD EPYC).", "Together these used 40 vCPU-minutes."]}}